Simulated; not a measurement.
{"formula": "VCo4Al5", "space_group": "P4/mmm", "property": "electric field gradients and quadrupole couplings", "method": {"name": "r²SCAN", "program": "dft", "known_error": "In our tests on 74 crystals, none a known magnet or with a U, 83 quadrupole couplings lay typically 10% from the measured ones, but small ones can be far off, and in four salts with nearly degenerate d orbitals Fe's Mössbauer splittings were mostly 1.6 to 3 times too large."}, "notes": ["The gradients are for atoms at rest. Vzz is the tensor's principal value of largest size. A coupling is the size of eQVzz/h, for the isotope's tabulated quadrupole moment Q (Stone, IAEA, INDC(NDS)-0833, 2021). A site's number counts its element's sites in the structure's order.", "The gradients are those of the magnetic state, whose order, uneven filling of the orbitals or slight distortion can give a site a gradient or an asymmetry that the structure's symmetry forbids. Where it makes a site's atoms differ, the largest is given. An NQR line leaves out the hyperfine field of that order, which would split it.", "The remaining notes are on the crystal's structure and ground state.", "r²SCAN puts the magnetic metals Cr, Fe and Co too low in energy beside many of their compounds, so one that has been made can seem unstable, most of all where that element is among its competing phases.", "r²SCAN can give a metal moments that are too large, or that the real one lacks, and can choose the wrong order."], "caution": "Some of these results are doubtful; see the notes after them.", "values": {"sites": {"V": {"Vzz_1e21_V_per_m2": 0.14, "asymmetry": 0.0, "isotope": "51V", "quadrupole_coupling_size_MHz": 0.174, "highest_NQR_line_MHz": 0.037}, "Co1": {"Vzz_1e21_V_per_m2": 1.58, "asymmetry": 0.0, "isotope": "59Co", "quadrupole_coupling_size_MHz": 16.1, "highest_NQR_line_MHz": 3.44}, "Co2": {"Vzz_1e21_V_per_m2": 2.07, "asymmetry": 0.0, "isotope": "59Co", "quadrupole_coupling_size_MHz": 21.0, "highest_NQR_line_MHz": 4.5}, "Al1": {"Vzz_1e21_V_per_m2": -0.18, "asymmetry": 0.0, "Vzz_axis": "along c", "isotope": "27Al", "quadrupole_coupling_size_MHz": 0.651, "highest_NQR_line_MHz": 0.195}, "Al2": {"Vzz_1e21_V_per_m2": -0.8, "asymmetry": 0.0, "Vzz_axis": "along c", "isotope": "27Al", "quadrupole_coupling_size_MHz": 2.82, "highest_NQR_line_MHz": 0.847}, "Al3": {"Vzz_1e21_V_per_m2": -0.16, "asymmetry": 0.0, "Vzz_axis": "along c", "isotope": "27Al", "quadrupole_coupling_size_MHz": 0.572, "highest_NQR_line_MHz": 0.172}}}, "structure": {"cell": {"a": 2.784, "c": 15.548}, "sites": [["V", "1a", 0, 0, 0], ["Co", "2g", 0, 0, 0.2182], ["Co", "2g", 0, 0, 0.4063], ["Al", "1d", 0.5, 0.5, 0.5], ["Al", "2h", 0.5, 0.5, 0.1251], ["Al", "2h", 0.5, 0.5, 0.3123]], "relaxed_in": "r²SCAN", "starting_structure": "a calculated one from the Alexandria database"}, "ground_state": {"method": "r²SCAN", "program": "dft", "energy_above_hull_meV_per_atom": 11, "magnetic_order": "antiferromagnetic"}, "notes_on_the_results": {"notes": ["At Al1, a coarser mesh of k-points changes the gradient by 6%.", "At Al3, a coarser mesh of k-points changes the gradient by 5%.", "By Löwdin's projections, Al1's p orbital along the axis of Vzz holds 0.82 electrons, and the two across it 0.80 each on average; Al2's p orbital along the axis of Vzz holds 0.88 electrons, and the two across it 0.79 each on average; Al3's p orbital along the axis of Vzz holds 0.82 electrons, and the two across it 0.79 each on average. These counts move charge from anions to cations, so they compare only between sites with like neighbours, and to about 0.03 electron. In our tests an imbalance of under 0.2 electron followed the gradient poorly.", "At V, Co1 and Co2, a coarser mesh of k-points may change the gradient by up to a quarter, or by 0.04 × 10²¹ V/m² where it is small."]}, "run_times": {"this_property": ["r²SCAN single point with electric field gradients, 2 runs (20 atoms, spin-polarised): 35 s (392 k-points) and 40 s (768 k-points) on 16 vCPUs (AMD EPYC).", "r²SCAN single point (20 atoms, 392 k-points, spin-polarised): 48 s on 16 vCPUs (AMD EPYC).", "Together these used 33 vCPU-minutes."]}}